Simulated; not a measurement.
{"formula": "Mg4CuAu5", "space_group": "P4/mmm", "property": "electric field gradients and quadrupole couplings", "method": {"name": "r²SCAN", "program": "dft", "known_error": "In our tests on 74 crystals, 83 quadrupole couplings of various elements lay typically 10% from the measured ones, and within 25% four times in five, though small ones can be far off."}, "notes": ["Spin–orbit coupling is left out, which can move the gradients at and beside Au. In our tests it moved some heavy elements' by next to nothing, and Bi's in Bi₂Se₃ by over half."], "caution": "Some of these results are doubtful; see the notes after them.", "values": {"sites": null}, "structure": {"cell": {"a": 3.247, "c": 15.975}, "sites": [["Mg", "2g", 0, 0, 0.1888], ["Mg", "2g", 0, 0, 0.3965], ["Cu", "1a", 0, 0, 0], ["Au", "1d", 0.5, 0.5, 0.5], ["Au", "2h", 0.5, 0.5, 0.0901], ["Au", "2h", 0.5, 0.5, 0.2928]], "relaxed_in": "r²SCAN", "starting_structure": "a calculated one from the Alexandria database"}, "ground_state": {"method": "r²SCAN", "program": "dft", "energy_above_hull_meV_per_atom": 11, "magnetic_order": "none"}, "notes_on_the_results": {"notes": ["The gradients are for atoms at rest. Vzz is the tensor's principal value of largest size, in 10²¹ V/m², and η its asymmetry. C_Q is the size of eQVzz/h, for ¹⁹⁷Au, which has spin 3/2 and Q = +547 mb (Stone, IAEA, INDC(NDS)-0833, 2021). A site's number counts its element's sites in the structure's order. None is given as a value, since a gradient at Au didn't settle.", "At Au1, Vzz = +1.47 along c and η = 0, so ¹⁹⁷Au has C_Q = 19.5 MHz and its NQR line at 9.74 MHz. A coarser mesh of k-points changes it by 18%.", "At Au2, Vzz = −2.80 along c (towards a neighbouring Au) and η = 0, so ¹⁹⁷Au has C_Q = 37.0 MHz and its NQR line at 18.5 MHz.", "The gradient at Au3 didn't settle, since its Vzz of about −0.65 changes by 0.29 on a coarser mesh of k-points.", "By Löwdin's projections, Au1's d orbitals hold 9.83 electrons, and dxy + dx²−y² − (dxz + dyz)/2 − dz² is 0.00, with z along the axis of Vzz; Au2's d orbitals hold 9.81 electrons, and dxy + dx²−y² − (dxz + dyz)/2 − dz² is +0.01, with z along the axis of Vzz. These counts move charge from anions to cations, so they compare only between sites with like neighbours, and to about 0.03 electron. A positive imbalance makes Vzz more positive, but uneven p orbitals, which aren't counted, often outweigh it.", "Vzz at other sites: Mg1 +0.03, Mg2 +0.01, Cu +0.88.", "At another element's site that isn't called unsure, a coarser mesh of k-points may change the gradient by up to a quarter, or by 0.04 × 10²¹ V/m² where it is small."]}, "run_times": {"this_property": ["r²SCAN single point with electric field gradients, 2 runs (10 atoms, 800 eV cutoff): 18 s (1,176 k-points) and 39 s (2,352 k-points) on 16 vCPUs (AMD EPYC).", "r²SCAN single point (10 atoms, 512 k-points): 31 s on 4 vCPUs (AMD EPYC).", "Together these used 17 vCPU-minutes."]}}